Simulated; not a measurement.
{"formula": "C6H5Cl2NaO4S", "space_group": "P2_1/c", "property": "point defect", "of": {"defect": "Cl vacancy", "site_is_one_of": [["Cl", "4e", 0.2518, 0.1516, 0.9469], ["Cl", "4e", 0.4213, 0.6908, 0.9216]]}, "method": {"name": "HSE06 supercell at one k-point, with the atoms held where r²SCAN+rVV10 left them after a search in PBEsol, and corrected for its size", "program": "VASP 6.6.1, with our DFT code for the band gap and the permittivities, and pydefect 0.10.1 for the correction", "known_error": "Seven anion vacancies' levels were 0.5 eV from measured ones on average."}, "notes": ["Charges from +3 to −1 were calculated, in a supercell of 152 atoms whose images lie 10.8 Å apart. There, at one mean-value k-point, away from Γ, VASP relaxed nine defect structures with PBEsol, and then, with r²SCAN+rVV10, the best at each charge that the defect held. A relaxation stops, often at its first step in the second functional, once it is predicted to gain under 4 meV more in the first or 8 meV in the second, and that gain is counted. One that runs out of steps may have up to 50 meV left. The size correction (after Kumagai and Oba) uses a static permittivity of 3.1 to 4.1 by axis.", "The remaining notes are on the crystal's structure and ground state.", "The gap in r²SCAN+rVV10 is typically 20 to 30% too narrow, by our tests."], "caution": "Some of these results are doubtful; see the notes after them.", "values": {"host_band_gap_eV": 4.79, "stable_charges": [0, -1], "transition_levels": [{"charges": "0/-1", "above_valence_band_eV": 3.72, "below_conduction_band_eV": 1.07}]}, "structure": {"cell": {"a": 16.934, "b": 5.42, "c": 10.642, "beta": 105.64}, "sites": [["Na", "4e", 0.0805, 0.1006, 0.2156], ["H", "4e", 0.0661, 0.1537, 0.9218], ["H", "4e", 0.0855, 0.5738, 0.3496], ["H", "4e", 0.2603, 0.6681, 0.7503], ["H", "4e", 0.408, 0.1355, 0.1158], ["H", "4e", 0.4781, 0.1091, 0.8074], ["C", "4e", 0.2534, 0.5332, 0.1156], ["C", "4e", 0.2933, 0.6824, 0.2198], ["C", "4e", 0.296, 0.162, 0.5784], ["C", "4e", 0.3739, 0.6306, 0.2869], ["C", "4e", 0.3766, 0.2117, 0.6466], ["C", "4e", 0.4159, 0.0665, 0.7522], ["O", "4e", 0.05, 0.0706, 0.8373], ["O", "4e", 0.1058, 0.1395, 0.5616], ["O", "4e", 0.1258, 0.6996, 0.6058], ["O", "4e", 0.1395, 0.63, 0.9012], ["S", "4e", 0.1472, 0.5872, 0.04], ["Cl", "4e", 0.2518, 0.1516, 0.9469], ["Cl", "4e", 0.4213, 0.6908, 0.9216]], "relaxed_in": "r²SCAN+rVV10", "starting_structure": "a measured one from the Crystallography Open Database"}, "ground_state": {"method": "r²SCAN+rVV10", "program": "our DFT code", "energy_above_hull_meV_per_atom": 225, "magnetic_order": "none"}, "notes_on_the_results": {"notes": ["VASP then ran HSE06 on three of the defect's structures and on the perfect cell, with the atoms held. Those are the states that were stable in r²SCAN or might become so, and the hybrid hasn't tested any other charge. The valence-band top is the perfect cell's highest level, moved by r²SCAN's step from its k-point to the true top, and the gap of 4.8 eV is HSE06's by our DFT code.", "As the Fermi level rises through the gap, the defect's charge goes from 0 to −1. (0/−1) lies 3.72 eV above the valence-band top and 1.07 eV below the conduction-band bottom. No positive state was found to be stable in the gap (though the crossing (+1/0) lies only 0.24 eV inside the valence band).", "Counting from the valence-band top, the study from r²SCAN+rVV10's energies, in the same gap, has (0/−1) at 3.71 eV.", "At a charge of 0, with one unpaired electron and 74% of the atoms' spin on one C, its nearest C (at first 1.74 Å away) moves about 0.1 Å outwards. At a charge of −1, its nearest C (at first 1.74 Å away) moves about 0.05 Å outwards.", "At a charge of +1, HSE06 leaves a force of 0.8 eV/Å, net of any in the perfect cell, on an atom of a localised state that misses being stable by 0.24 eV, so that state might gain up to some tenths of an eV by relaxing.", "It didn't settle on every site, so a lower one may have been missed.", "HSE06 often makes so wide a gap too narrow, by a few tenths of an eV or, in the widest, by over 2 eV, so levels may lie further from one edge or both than is given, and one just inside the true gap may be missed."]}, "run_times": {"this_property": ["Our DFT code, r²SCAN single point, 2 runs (76 atoms): 11 s (15 k-points) and 25 s (48 k-points) on 16 vCPUs (AMD EPYC).", "Our DFT code, r²SCAN single point with band energies, 7 runs (76 atoms): from 18 s (15 k-points, bands at 18 k-points) to 39 s (15 k-points, bands at 48 k-points) on 16 vCPUs (AMD EPYC), summing to 3.2 min.", "Our DFT code, HSE06 single point with band energies (76 atoms, 8 k-points, bands at 1 k-point): 4.8 min on 32 vCPUs (AMD EPYC).", "Our DFT code, r²SCAN DFPT Γ-point phonons, permittivity and Born charges with their ground state (76 atoms, 15 k-points, further k-points of its own for the field's response): 4.4 min on 16 vCPUs (AMD EPYC).", "pydefect, finite-size charge corrections, 9 runs: 2 to 3 s each on 4 vCPUs, summing to 19 s.", "Its runs, timed or not, include those on the perfect crystal, and the semilocal search for the defect's structures."]}}